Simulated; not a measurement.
{"material": "Zn₀.₈₁₂₅Cd₀.₁₈₇₅S₀.₆₂₅Se₀.₃₇₅/In₀.₄₃₇₅Al₀.₅₆₂₅As₀.₃₇₅P₀.₆₂₅ on Ge(110)", "family": "junctions between semiconductors of different families", "design": {"substrate": "Ge", "face": "110", "first": "Zn0.8125Cd0.1875S0.625Se0.375", "second": "In0.4375Al0.5625As0.375P0.625"}, "junction": "Zn₀.₈₁₂₅Cd₀.₁₈₇₅S₀.₆₂₅Se₀.₃₇₅/In₀.₄₃₇₅Al₀.₅₆₂₅As₀.₃₇₅P₀.₆₂₅ on Ge(110)", "substrate": "Ge", "face": "110", "method": "VASP 6.6.1, with our DFT code for an unfolding. Each layer is strained to the substrate's lattice and relaxed in r²SCAN+rVV10. Its band edges are HSE06's, plus the shift that spin–orbit coupling gives the valence edge in r²SCAN. A superlattice of the two, relaxed in r²SCAN, lines them up. An alloy's conduction edge is the centre of its lowest unfolded valley. In the second layer, high levels have a lower weight in that centre, which falls to nothing between 1.2 and 1.6 eV above the mean energy of the lower half of the valley's weight. In both layers, the small cell gives only each valley's mean over its equivalent points, which is split as the same strain splits it in the parent crystals, by their HSE06 runs. A parent with no gap, or with no run under this sign of strain, takes a similar crystal's splitting. An alloy's valence edge comes from the centre of its cell's three top levels, split again by the standard three-band formula, with its parents' calculated splitting under this strain and the cell's own strength of spin–orbit coupling. In the first layer, our DFT code unfolded the small cell's top levels in HSE06, to see which belong to Γ. In the first layer, the highest three do.", "check_against_measurements": {"summary": "Against 14 measured junctions between families, the barrier for holes missed by 0.38 eV on average and by up to 0.75. Ten have germanium or its tin alloy as one side, six of them from one laboratory, and all ten steps came out too large in size. Only two join a III–V to a II–VI, and both came out about 0.2 eV too small. The other two, with silicon and copper chloride, came out 0.6 eV too small, and silicon-rich layers were left out of these rules after that was seen. Ten were measured on (001), where the offset depends on the interface's make-up, and all were calculated on (110). Barriers for electrons missed by 0.34 on average, their changes were no better than predicting none, and the gaps weren't scored.", "properties": {"barrier for holes": {"bar": "missed, with values 0.38 eV off on average against a bar of 0.34, though its error in a change is 0.17 where predicting no change has 0.49", "least_change_taken_as_resolved": "0.65 eV"}}, "failed": {"barrier for electrons": "an error in a change of 0.34 eV, against a bar of 0.17 and 0.33 for predicting no change"}}, "limits": "The atoms are at rest and the interfaces abrupt. Each layer is taken as coherent and uniform, whether or not it could be grown so. This method's gaps are mostly too small, by up to about 0.3 eV in cubic III–V compounds, 0.5 in cubic II–VI ones and 0.9 in ZnO, so it can close a narrow gap that is really open. Real interfaces between families mix and dope each other, which is left out. Against the centre of the top levels in cells of 256 atoms, in r²SCAN without spin–orbit coupling, an alloy's valence edge was mostly within 0.04 eV, but up to 0.12 too low in alloys of very unlike anions, whose highest, partly localised level lay up to 0.18 above it. The small cell also mixes the valleys, so the conduction edge can lie 0.3 eV or more above the cell's lowest level, and is then uncertain by about 0.1. The check against measurements was made without the lower weight of high levels or the parents' splitting of the valleys, so it doesn't test those steps.", "definition": "A barrier is the step in energy that a carrier meets in passing from the first layer into the second, as the mean of the superlattice's two interfaces. For electrons it is the second layer's conduction edge less the first's, and for holes the first layer's valence edge less the second's.", "barriers_eV": {"HSE06": {"electrons": 0.288, "holes": -0.76}, "HSE06 with spin–orbit coupling": {"electrons": 0.288, "holes": -0.766}}, "alignment_as_calculated": "of type II, with electrons in the first layer and holes in the second, whose edges lie 1.65 eV apart, though its smaller barrier is near enough to zero for the method's error to change the type", "first_layer": {"material": "Zn0.8125Cd0.1875S0.625Se0.375", "cell": "one special quasirandom structure of 32 atoms", "unstrained_a_by_Vegards_law_A": 5.565, "mean_strain_in_plane_percent": 1.53, "strain_along_growth_axis_percent": -1.39, "mean_tensile_stress_in_plane_GPa": 1.9, "mean_bond_lengths_A": {"Cd–S": 2.526, "Cd–Se": 2.613, "Zn–S": 2.361, "Zn–Se": 2.455}, "band_gap_eV": {"HSE06": 2.453, "HSE06 with spin–orbit coupling": 2.413}, "HSE06_valleys_above_conduction_edge_eV": {"Γ": [0.0], "L": [1.32, 1.32, 1.51, 1.51], "X": [1.52, 1.52, 1.52], "Δ": [1.65, 1.65, 1.66]}, "splitting_of_top_two_valence_bands_from_its_parents_under_this_strain_eV": 0.113, "small_cells_own_highest_level_above_the_valence_edge_eV": 0.049, "structure_before_relaxing": {"cell_A": [[7.99, 0.0, 0.0], [0.0, 11.3, 0.0], [0.0, 0.0, 7.799]], "symbols": ["Zn", "Se", "Zn", "S", "Zn", "S", "Zn", "S", "Zn", "S", "Cd", "S", "Zn", "S", "Zn", "Se", "Cd", "Se", "Zn", "S", "Zn", "Se", "Zn", "S", "Cd", "Se", "Zn", "S", "Zn", "S", "Zn", "Se"], "positions_A": [[0.0, 0.0, 0.975], [0.0, 1.412, 2.925], [1.998, 2.825, 2.925], [1.998, 4.238, 0.975], [0.0, 0.0, 4.874], [0.0, 1.412, 6.824], [1.998, 2.825, 6.824], [1.998, 4.238, 4.874], [0.0, 5.65, 0.975], [0.0, 7.062, 2.925], [1.998, 8.475, 2.925], [1.998, 9.888, 0.975], [0.0, 5.65, 4.874], [0.0, 7.062, 6.824], [1.998, 8.475, 6.824], [1.998, 9.888, 4.874], [3.995, 0.0, 0.975], [3.995, 1.412, 2.925], [5.993, 2.825, 2.925], [5.993, 4.238, 0.975], [3.995, 0.0, 4.874], [3.995, 1.412, 6.824], [5.993, 2.825, 6.824], [5.993, 4.238, 4.874], [3.995, 5.65, 0.975], [3.995, 7.062, 2.925], [5.993, 8.475, 2.925], [5.993, 9.888, 0.975], [3.995, 5.65, 4.874], [3.995, 7.062, 6.824], [5.993, 8.475, 6.824], [5.993, 9.888, 4.874]]}, "structure_after_relaxing": {"cell_A": [[7.99, 0.0, 0.0], [0.0, 11.3, 0.0], [0.0, 0.0, 7.761]], "symbols": ["Zn", "Se", "Zn", "S", "Zn", "S", "Zn", "S", "Zn", "S", "Cd", "S", "Zn", "S", "Zn", "Se", "Cd", "Se", "Zn", "S", "Zn", "Se", "Zn", "S", "Cd", "Se", "Zn", "S", "Zn", "S", "Zn", "Se"], "positions_A": [[-0.019, -0.026, 0.884], [-0.003, 1.434, 2.897], [1.951, 2.94, 2.942], [1.846, 4.192, 0.953], [-0.019, 0.083, 4.93], [-0.017, 1.462, 6.804], [1.881, 2.876, 6.765], [1.968, 4.312, 4.877], [-0.024, 5.617, 0.941], [-0.109, 6.902, 2.907], [1.897, 8.424, 2.894], [1.86, 9.866, 0.839], [-0.02, 5.627, 4.879], [0.002, 7.016, 6.791], [1.962, 8.376, 6.803], [1.989, 9.997, 4.965], [4.023, -0.12, 0.961], [3.997, 1.575, 2.969], [6.037, 2.938, 2.941], [6.13, 4.168, 0.945], [4.027, 0.052, 4.872], [3.996, 1.597, 6.744], [6.093, 2.868, 6.768], [6.021, 4.282, 4.89], [3.998, 5.513, 0.879], [4.109, 7.039, 2.987], [6.114, 8.437, 2.882], [6.138, 9.763, 0.949], [4.014, 5.581, 4.936], [3.992, 7.139, 6.704], [6.028, 8.373, 6.812], [6.023, 9.896, 4.867]]}}, "second_layer": {"material": "In0.4375Al0.5625As0.375P0.625", "cell": "one special quasirandom structure of 32 atoms", "unstrained_a_by_Vegards_law_A": 5.723, "mean_strain_in_plane_percent": -1.28, "strain_along_growth_axis_percent": 0.58, "mean_tensile_stress_in_plane_GPa": -1.8, "mean_bond_lengths_A": {"Al–As": 2.435, "Al–P": 2.376, "In–As": 2.593, "In–P": 2.527}, "band_gap_eV": {"HSE06": 1.981, "HSE06 with spin–orbit coupling": 1.936}, "HSE06_valleys_above_conduction_edge_eV": {"X": [0.1, 0.1, 0.0], "Δ": [0.21, 0.21, 0.12], "Γ": [0.38], "L": [0.7, 0.7, 0.49, 0.49]}, "splitting_of_top_two_valence_bands_from_its_parents_under_this_strain_eV": 0.08, "small_cells_own_highest_level_above_the_valence_edge_eV": 0.012, "structure_before_relaxing": {"cell_A": [[7.99, 0.0, 0.0], [0.0, 11.3, 0.0], [0.0, 0.0, 8.156]], "symbols": ["Al", "As", "Al", "P", "In", "P", "In", "P", "In", "As", "Al", "P", "In", "As", "Al", "As", "Al", "P", "Al", "P", "Al", "P", "In", "P", "Al", "As", "Al", "P", "In", "P", "In", "As"], "positions_A": [[0.0, 0.0, 1.02], [0.0, 1.412, 3.059], [1.998, 2.825, 3.059], [1.998, 4.238, 1.02], [0.0, 0.0, 5.098], [0.0, 1.412, 7.137], [1.998, 2.825, 7.137], [1.998, 4.238, 5.098], [0.0, 5.65, 1.02], [0.0, 7.062, 3.059], [1.998, 8.475, 3.059], [1.998, 9.888, 1.02], [0.0, 5.65, 5.098], [0.0, 7.062, 7.137], [1.998, 8.475, 7.137], [1.998, 9.888, 5.098], [3.995, 0.0, 1.02], [3.995, 1.412, 3.059], [5.993, 2.825, 3.059], [5.993, 4.238, 1.02], [3.995, 0.0, 5.098], [3.995, 1.412, 7.137], [5.993, 2.825, 7.137], [5.993, 4.238, 5.098], [3.995, 5.65, 1.02], [3.995, 7.062, 3.059], [5.993, 8.475, 3.059], [5.993, 9.888, 1.02], [3.995, 5.65, 5.098], [3.995, 7.062, 7.137], [5.993, 8.475, 7.137], [5.993, 9.888, 5.098]]}, "structure_after_relaxing": {"cell_A": [[7.99, 0.0, 0.0], [0.0, 11.3, 0.0], [0.0, 0.0, 8.14]], "symbols": ["Al", "As", "Al", "P", "In", "P", "In", "P", "In", "As", "Al", "P", "In", "As", "Al", "As", "Al", "P", "Al", "P", "Al", "P", "In", "P", "Al", "As", "Al", "P", "In", "P", "In", "As"], "positions_A": [[0.019, -0.031, 1.02], [0.008, 1.515, 2.92], [2.079, 2.811, 3.023], [2.122, 4.205, 1.123], [0.03, 0.033, 5.075], [0.001, 1.314, 7.244], [2.034, 2.777, 7.167], [2.017, 4.094, 4.996], [0.009, 5.587, 1.071], [-0.003, 7.264, 3.035], [2.033, 8.576, 2.979], [2.015, 9.932, 1.017], [0.009, 5.609, 5.026], [0.095, 7.112, 7.131], [2.076, 8.512, 7.209], [2.127, 9.806, 5.099], [3.981, 0.006, 1.056], [3.98, 1.391, 3.037], [5.905, 2.812, 3.021], [5.865, 4.223, 1.11], [3.976, 0.07, 5.05], [3.994, 1.202, 7.136], [5.955, 2.777, 7.162], [5.968, 4.115, 5.0], [3.98, 5.632, 1.015], [3.996, 7.144, 2.92], [5.957, 8.58, 2.973], [5.983, 10.023, 1.113], [3.979, 5.673, 5.08], [3.897, 7.009, 7.244], [5.919, 8.526, 7.201], [5.877, 9.902, 4.996]]}}, "superlattice_before_relaxing": {"cell_A": [[7.99, 0.0, 0.0], [0.0, 11.3, 0.0], [0.0, 0.0, 31.803]], "symbols": ["Zn", "Se", "Zn", "S", "Zn", "S", "Zn", "S", "Zn", "S", "Cd", "S", "Zn", "S", "Zn", "Se", "Cd", "Se", "Zn", "S", "Zn", "Se", "Zn", "S", "Cd", "Se", "Zn", "S", "Zn", "S", "Zn", "Se", "Zn", "Se", "Zn", "S", "Zn", "S", "Zn", "S", "Zn", "S", "Cd", "S", "Zn", "S", "Zn", "Se", "Cd", "Se", "Zn", "S", "Zn", "Se", "Zn", "S", "Cd", "Se", "Zn", "S", "Zn", "S", "Zn", "Se", "Al", "As", "Al", "P", "In", "P", "In", "P", "In", "As", "Al", "P", "In", "As", "Al", "As", "Al", "P", "Al", "P", "Al", "P", "In", "P", "Al", "As", "Al", "P", "In", "P", "In", "As", "Al", "As", "Al", "P", "In", "P", "In", "P", "In", "As", "Al", "P", "In", "As", "Al", "As", "Al", "P", "Al", "P", "Al", "P", "In", "P", "Al", "As", "Al", "P", "In", "P", "In", "As"], "positions_A": [[7.971, 11.274, 0.884], [7.987, 1.434, 2.897], [1.951, 2.94, 2.942], [1.846, 4.192, 0.953], [7.971, 0.083, 4.93], [7.973, 1.462, 6.804], [1.881, 2.876, 6.765], [1.968, 4.312, 4.877], [7.966, 5.617, 0.941], [7.881, 6.902, 2.907], [1.897, 8.424, 2.894], [1.86, 9.866, 0.839], [7.97, 5.627, 4.879], [0.002, 7.016, 6.791], [1.962, 8.376, 6.803], [1.989, 9.997, 4.965], [4.023, 11.18, 0.961], [3.997, 1.575, 2.969], [6.037, 2.938, 2.941], [6.13, 4.168, 0.945], [4.027, 0.052, 4.872], [3.996, 1.597, 6.744], [6.093, 2.868, 6.768], [6.021, 4.282, 4.89], [3.998, 5.513, 0.879], [4.109, 7.039, 2.987], [6.114, 8.437, 2.882], [6.138, 9.763, 0.949], [4.014, 5.581, 4.936], [3.992, 7.139, 6.704], [6.028, 8.373, 6.812], [6.023, 9.896, 4.867], [7.971, 11.274, 8.645], [7.987, 1.434, 10.658], [1.951, 2.94, 10.703], [1.846, 4.192, 8.714], [7.971, 0.083, 12.691], [7.973, 1.462, 14.565], [1.881, 2.876, 14.526], [1.968, 4.312, 12.638], [7.966, 5.617, 8.702], [7.881, 6.902, 10.668], [1.897, 8.424, 10.655], [1.86, 9.866, 8.6], [7.97, 5.627, 12.64], [0.002, 7.016, 14.552], [1.962, 8.376, 14.564], [1.989, 9.997, 12.726], [4.023, 11.18, 8.722], [3.997, 1.575, 10.73], [6.037, 2.938, 10.702], [6.13, 4.168, 8.706], [4.027, 0.052, 12.633], [3.996, 1.597, 14.505], [6.093, 2.868, 14.529], [6.021, 4.282, 12.651], [3.998, 5.513, 8.64], [4.109, 7.039, 10.748], [6.114, 8.437, 10.643], [6.138, 9.763, 8.71], [4.014, 5.581, 12.697], [3.992, 7.139, 14.465], [6.028, 8.373, 14.573], [6.023, 9.896, 12.628], [0.019, 11.269, 16.542], [0.008, 1.515, 18.442], [2.079, 2.811, 18.545], [2.122, 4.205, 16.645], [0.03, 0.033, 20.597], [0.001, 1.314, 22.766], [2.034, 2.777, 22.689], [2.017, 4.094, 20.518], [0.009, 5.587, 16.593], [7.988, 7.264, 18.557], [2.033, 8.576, 18.501], [2.015, 9.932, 16.539], [0.009, 5.609, 20.548], [0.095, 7.112, 22.653], [2.076, 8.512, 22.731], [2.127, 9.806, 20.621], [3.981, 0.006, 16.578], [3.98, 1.391, 18.559], [5.905, 2.812, 18.543], [5.865, 4.223, 16.632], [3.976, 0.07, 20.572], [3.994, 1.202, 22.658], [5.955, 2.777, 22.684], [5.968, 4.115, 20.522], [3.98, 5.632, 16.537], [3.996, 7.144, 18.442], [5.957, 8.58, 18.495], [5.983, 10.023, 16.635], [3.979, 5.673, 20.602], [3.897, 7.009, 22.766], [5.919, 8.526, 22.723], [5.877, 9.902, 20.518], [0.019, 11.269, 24.682], [0.008, 1.515, 26.582], [2.079, 2.811, 26.685], [2.122, 4.205, 24.785], [0.03, 0.033, 28.737], [0.001, 1.314, 30.906], [2.034, 2.777, 30.829], [2.017, 4.094, 28.658], [0.009, 5.587, 24.733], [7.988, 7.264, 26.697], [2.033, 8.576, 26.641], [2.015, 9.932, 24.679], [0.009, 5.609, 28.688], [0.095, 7.112, 30.793], [2.076, 8.512, 30.871], [2.127, 9.806, 28.761], [3.981, 0.006, 24.719], [3.98, 1.391, 26.699], [5.905, 2.812, 26.683], [5.865, 4.223, 24.773], [3.976, 0.07, 28.712], [3.994, 1.202, 30.799], [5.955, 2.777, 30.824], [5.968, 4.115, 28.662], [3.98, 5.632, 24.678], [3.996, 7.144, 26.582], [5.957, 8.58, 26.635], [5.983, 10.023, 24.775], [3.979, 5.673, 28.742], [3.897, 7.009, 30.906], [5.919, 8.526, 30.863], [5.877, 9.902, 28.658]]}, "superlattice_after_relaxing": {"cell_A": [[7.99, 0.0, 0.0], [0.0, 11.3, 0.0], [0.0, 0.0, 31.803]], "symbols": ["Zn", "Se", "Zn", "S", "Zn", "S", "Zn", "S", "Zn", "S", "Cd", "S", "Zn", "S", "Zn", "Se", "Cd", "Se", "Zn", "S", "Zn", "Se", "Zn", "S", "Cd", "Se", "Zn", "S", "Zn", "S", "Zn", "Se", "Zn", "Se", "Zn", "S", "Zn", "S", "Zn", "S", "Zn", "S", "Cd", "S", "Zn", "S", "Zn", "Se", "Cd", "Se", "Zn", "S", "Zn", "Se", "Zn", "S", "Cd", "Se", "Zn", "S", "Zn", "S", "Zn", "Se", "Al", "As", "Al", "P", "In", "P", "In", "P", "In", "As", "Al", "P", "In", "As", "Al", "As", "Al", "P", "Al", "P", "Al", "P", "In", "P", "Al", "As", "Al", "P", "In", "P", "In", "As", "Al", "As", "Al", "P", "In", "P", "In", "P", "In", "As", "Al", "P", "In", "As", "Al", "As", "Al", "P", "Al", "P", "Al", "P", "In", "P", "Al", "As", "Al", "P", "In", "P", "In", "As"], "positions_A": [[7.962, 11.239, 0.937], [7.996, 1.373, 2.981], [1.963, 2.86, 3.046], [1.878, 4.149, 1.089], [7.974, 0.012, 5.002], [7.975, 1.383, 6.882], [1.884, 2.795, 6.84], [1.969, 4.24, 4.967], [7.969, 5.561, 1.049], [7.882, 6.843, 3.017], [1.911, 8.346, 2.886], [1.892, 9.818, 0.807], [7.968, 5.552, 4.968], [0.0, 6.946, 6.865], [1.964, 8.311, 6.845], [1.982, 9.91, 4.982], [4.029, 11.25, 0.867], [3.994, 1.489, 3.005], [6.029, 2.857, 3.017], [6.085, 4.141, 1.04], [4.021, -0.034, 4.912], [3.991, 1.505, 6.797], [6.084, 2.78, 6.839], [6.018, 4.202, 4.967], [3.983, 5.569, 0.889], [4.113, 6.969, 3.087], [6.107, 8.363, 2.986], [6.112, 9.788, 1.122], [4.013, 5.507, 5.026], [3.991, 7.063, 6.797], [6.025, 8.301, 6.884], [6.024, 9.83, 4.956], [7.971, 11.188, 8.714], [7.991, 1.354, 10.725], [1.948, 2.864, 10.764], [1.85, 4.113, 8.781], [7.971, 0.0, 12.75], [7.995, 1.43, 14.623], [1.952, 2.861, 14.635], [1.971, 4.228, 12.691], [7.965, 5.528, 8.753], [7.881, 6.819, 10.703], [1.894, 8.345, 10.722], [1.864, 9.786, 8.659], [7.974, 5.564, 12.676], [0.008, 7.105, 14.475], [2.013, 8.444, 14.774], [1.991, 9.914, 12.797], [4.018, 11.119, 8.804], [3.996, 1.505, 10.832], [6.043, 2.86, 10.769], [6.122, 4.087, 8.773], [4.027, -0.057, 12.7], [4.009, 1.418, 14.647], [6.057, 2.853, 14.677], [6.031, 4.187, 12.724], [3.995, 5.449, 8.743], [4.108, 6.96, 10.868], [6.117, 8.351, 10.693], [6.129, 9.692, 8.778], [4.021, 5.477, 12.794], [4.002, 7.007, 14.624], [5.992, 8.441, 14.701], [6.019, 9.821, 12.649], [0.004, 11.321, 16.488], [0.005, 1.577, 18.373], [2.08, 2.883, 18.449], [2.116, 4.234, 16.511], [0.032, 0.088, 20.522], [0.0, 1.384, 22.686], [2.031, 2.852, 22.613], [2.02, 4.157, 20.433], [0.008, 5.613, 16.551], [7.995, 7.331, 18.473], [2.038, 8.651, 18.479], [2.002, 9.999, 16.551], [0.015, 5.676, 20.475], [0.097, 7.175, 22.59], [2.074, 8.578, 22.681], [2.135, 9.871, 20.59], [4.004, 0.001, 16.628], [3.993, 1.458, 18.534], [5.915, 2.888, 18.489], [5.887, 4.235, 16.542], [3.981, 0.138, 20.531], [3.998, 1.283, 22.597], [5.961, 2.853, 22.618], [5.97, 4.191, 20.463], [4.001, 5.643, 16.481], [3.997, 7.202, 18.355], [5.963, 8.648, 18.404], [5.998, 9.996, 16.476], [3.978, 5.744, 20.521], [3.895, 7.079, 22.686], [5.922, 8.59, 22.653], [5.876, 9.959, 20.44], [0.014, 11.347, 24.606], [0.002, 1.601, 26.501], [2.075, 2.89, 26.615], [2.119, 4.281, 24.714], [0.024, 0.121, 28.65], [-0.021, 1.307, 30.869], [1.955, 2.801, 30.712], [2.001, 4.186, 28.586], [0.005, 5.667, 24.688], [7.984, 7.347, 26.656], [2.028, 8.657, 26.562], [2.01, 10.011, 24.61], [0.008, 5.712, 28.667], [0.108, 7.006, 30.912], [1.999, 8.508, 30.718], [2.106, 9.884, 28.675], [3.98, 0.077, 24.638], [3.977, 1.465, 26.601], [5.899, 2.894, 26.608], [5.863, 4.302, 24.702], [3.963, 0.156, 28.606], [3.988, 1.364, 30.612], [6.011, 2.81, 30.659], [5.968, 4.23, 28.569], [3.977, 5.705, 24.593], [3.992, 7.229, 26.482], [5.953, 8.664, 26.577], [5.982, 10.095, 24.705], [3.963, 5.768, 28.643], [3.878, 7.134, 30.762], [5.99, 8.47, 30.727], [5.877, 9.984, 28.612]]}, "run_times": ["HSE06 levels of the 32-atom cell in our DFT code (32 atoms): 42 s on 16 vCPUs (Intel Xeon)."]}